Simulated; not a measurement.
{"formula": "BaSn2O3", "space_group": "C2/c", "property": "band gap under pressure", "method": {"name": "r²SCAN, from cells of slightly less and more volume with the shape and atoms relaxed, at 0 K", "program": "dft", "known_error": "In our tests of r²SCAN on nine mostly stiff crystals without moments, the gap's dE/d ln V was on average 1.0 eV from the measured one and its dE/dP 7 meV per GPa, though a soft crystal's error per GPa can be many times that."}, "notes": ["The slopes leave out spin–orbit coupling, which can change them.", "The remaining notes are on the crystal's structure and ground state.", "The gap in r²SCAN is typically 20 to 30% too narrow, by our tests."], "values": {"gap_slope_with_pressure_meV_per_GPa": -34.7, "gap_slope_with_log_volume_eV": 1.47, "least_direct_gap_slope_with_log_volume_eV": 1.68, "hydrostatic_bulk_modulus_GPa": 42.4}, "structure": {"cell": {"a": 5.69, "b": 10.822, "c": 8.15, "beta": 90.79}, "sites": [["Ba", "4e", 0, 0.0126, 0.25], ["Sn", "8f", 0.0063, 0.3238, 0.5065], ["O", "4e", 0, 0.6283, 0.25], ["O", "8f", 0.1341, 0.1419, 0.5191]], "relaxed_in": "r²SCAN", "starting_structure": "a calculated one from the Open Quantum Materials Database"}, "ground_state": {"method": "r²SCAN", "program": "dft", "energy_above_hull_meV_per_atom": 83, "band_gap_eV": 1.37, "band_gap_with_spin_orbit_eV": 1.37, "magnetic_order": "none"}, "notes_on_the_results": {"notes": ["With 2% less and more volume (steps of 0.02 in ln V), and the shape and atoms relaxed, the pressure changes by +0.90 and −0.80 GPa, which is a bulk modulus of 42.4 GPa. Each 1% of volume changes a by 0.40%, b by 0.25% and c by 0.35%, and the angles too.", "The r²SCAN gap changes by −29 meV when squeezed and by +30 meV when stretched, so dE/d ln V is 1.47 eV and dE/dP is −34.7 meV per GPa.", "The least direct gap changes by −33 meV when squeezed and by +34 meV when stretched, so its dE/d ln V is 1.68 eV and its dE/dP is −39.5 meV per GPa.", "The remaining notes are on the crystal's structure and ground state.", "The crystal's relaxation began in space group P-1 with 12 atoms in the primitive cell, and ended within 0.03 Å of the higher symmetry of space group C2/c."]}, "run_times": {"this_property": ["r²SCAN relaxation in a fixed cell, 11 runs (12 atoms, 168 k-points): from 15 s (2 steps) to 48 s (6 steps) on 16 vCPUs (AMD EPYC), summing to 4.6 min.", "r²SCAN single point with band energies, 3 runs (12 atoms, 48 k-points, bands at 67 k-points): 9 to 11 s each on 16 vCPUs (AMD EPYC), summing to 29 s.", "Together these used 81 vCPU-minutes."]}}